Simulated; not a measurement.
{"formula": "Y2TiO5", "space_group": "Pnma", "property": "point defect", "of": {"defect": "interstitial H"}, "method": {"name": "DD-RSH-CAM supercell at one k-point, with the atoms held where r²SCAN left them after a search in PBEsol, and corrected for its size", "program": "VASP 6.6.1, with our DFT code for the band gap and the permittivities, and pydefect 0.10.1 for the correction", "known_error": "Hydrogen's levels were 0.13 eV from measured ones on average in eight semiconductors, though in wide gaps it came out deep where a shallow state is also seen."}, "notes": ["Charges from +1 to −1 were calculated, in a supercell of 96 atoms whose images lie 10.3 Å apart. There, at one mean-value k-point, away from Γ, VASP relaxed eleven defect structures with PBEsol, and then, with r²SCAN, the best at each charge that the defect held. A relaxation stops, often at its first step in the second functional, once it is predicted to gain under 4 meV more in the first or 8 meV in the second, and that gain is counted. One that runs out of steps may have up to 50 meV left. The size correction (after Kumagai and Oba) uses a static permittivity of 12.9 to 17.0 by axis.", "VASP then ran DD-RSH-CAM on four of the defect's structures and on the perfect cell, with the atoms held. Those are the states that were stable in r²SCAN or might become so, and the hybrid hasn't tested any other charge. The valence-band top is the perfect cell's highest level, moved by r²SCAN's step from its k-point to the true top, and the gap of 6.9 eV is DD-RSH-CAM's by our DFT code. DD-RSH-CAM's share of exact exchange falls from 100% at short range to 24% at long range, which is the inverse of the crystal's electronic permittivity, and is half way between at 0.3 Å. Where a band edge is made of d levels whose shell isn't full, DD-RSH-CAM's gap can be far too wide: by 1 to 3 eV in the monoxides from MnO to NiO (Liu et al., 2020, J. Phys.: Condens. Matter 32, 015502). In our tests it is 0.7 eV too wide in TiO₂, whose shell is empty, and in LiCoO₂, whose cobalt has no moment, it is 6.5 eV where HSE06 gives 4.2.", "Only its likeliest places were calculated, so a lower one may have been missed. Only the nearest neighbours are listed, so longer bonds may be left out.", "The remaining notes are on the crystal's structure and ground state.", "In a wide-gap oxide of Ti, V, Nb, Ta, Mo or W, the gap in r²SCAN is typically 0 to 15% below the measured edge of absorption, by our tests."], "caution": "Some of these results are doubtful; see the notes after them.", "values": {"host_band_gap_eV": 6.91, "stable_charges": [1, -1], "transition_levels": [{"charges": "+1/-1", "above_valence_band_eV": 4.77, "below_conduction_band_eV": 2.14}]}, "structure": {"cell": {"a": 10.34, "b": 3.687, "c": 11.242}, "sites": [["Y", "4c", 0.1158, 0.25, 0.2232], ["Y", "4c", 0.1363, 0.25, 0.5563], ["Ti", "4c", 0.1735, 0.25, 0.8809], ["O", "4c", 0.0063, 0.25, 0.846], ["O", "4c", 0.2248, 0.25, 0.0429], ["O", "4c", 0.256, 0.25, 0.7299], ["O", "4c", 0.2653, 0.25, 0.3836], ["O", "4c", 0.4944, 0.25, 0.1052]], "relaxed_in": "r²SCAN", "starting_structure": "a calculated one from the Materials Project"}, "ground_state": {"method": "r²SCAN", "program": "our DFT code", "energy_above_hull_meV_per_atom": 0, "magnetic_order": "none"}, "notes_on_the_results": {"notes": ["As the Fermi level rises through the gap, the defect's charge goes from +1 to −1. (+1/−1) lies 4.77 eV above the valence-band top and 2.14 eV below the conduction-band bottom. It takes more than one electron at once (negative U), and there the charge 0 lies 0.34 eV higher.", "Counting from the valence-band top, the study from r²SCAN's energies, in HSE06's gap of 5.2 eV, has (+1/−1) at 3.62 eV. That puts (+1/−1) 1.57 eV below HSE06's conduction-band bottom.", "At a charge of +1, it has 1 O at 0.99 Å. At a charge of −1, it has 1 Ti at 2.05 Å, 6 O at 2.42 Å and 5 Y at 2.48 to 2.64 Å.", "At a charge of 0, DD-RSH-CAM leaves a force of 1.1 eV/Å, net of any in the perfect cell, on an atom of a localised state that misses being stable by 0.34 eV, so that state might gain up to some tenths of an eV by relaxing."]}, "run_times": {"this_property": ["Our DFT code, r²SCAN DFPT permittivity and Born charges with their ground state (32 atoms, 24 k-points, further k-points of its own for the field's response): 17 s on 16 vCPUs (AMD EPYC).", "Our DFT code, RPA@r²SCAN dielectric matrix at one q-point with its ground state (32 atoms, 3 k-points, 1,788 empty bands, 150 eV screening cutoff): 65 s on 16 vCPUs (AMD EPYC).", "Our DFT code, DD-RSH-CAM single point (32 atoms, 12 k-points): 1.8 min on 16 vCPUs (AMD EPYC).", "Our DFT code, DD-RSH-CAM's screened stand-in single point with band energies (32 atoms, 12 k-points, bands at 3 k-points): 2.7 min on 16 vCPUs (AMD EPYC).", "Our DFT code, r²SCAN single point (32 atoms, 24 k-points): 18 s on 4 vCPUs (AMD EPYC).", "Our DFT code, HSE06 single point with band energies (32 atoms, 12 k-points, bands at 3 k-points): 1.8 min on 16 vCPUs (AMD EPYC).", "Our DFT code, r²SCAN single point with band energies (32 atoms, 48 k-points, bands at 4 k-points): 40 s on 4 vCPUs (AMD EPYC).", "Our DFT code, r²SCAN DFPT Γ-point phonons, permittivity and Born charges with their ground state (32 atoms, 24 k-points, further k-points of its own for the field's response): 83 s on 16 vCPUs (AMD EPYC).", "pydefect, finite-size charge corrections, 16 runs: 2 to 5 s each on 4 vCPUs, summing to 44 s.", "Its runs, timed or not, include those on the perfect crystal, and the semilocal search for the defect's structures."]}}